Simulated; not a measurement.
{"formula": "SrCaAg4In2", "space_group": "R-3m", "property": "orbital make-up of the electronic states", "method": {"name": "r²SCAN, with Löwdin's projections of the states", "program": "our DFT code", "known_error": "In our tests on 61 crystals, our DFT code and VASP agreed within 0.05 eV on a centre and 1 point on a share nine times in ten, but another choice of orbitals often changes a share by 10 to 60% of itself, and typically moves a centre by 0.1 eV, or by 0.3 for an early metal's d and 0.7 for a metal's p."}, "notes": ["Our DFT code projects the states on free atoms' orbitals, made orthogonal by Löwdin's method, and our own script averages over energy, so counts and shares are approximate.", "A shell's centre is the mean energy of the middle 80% of its filled states, over all its element's atoms, and its marks are the means around their 10% and 90% points. Its count includes its share of the bonds, so a formally empty shell has one too.", "Energies are from the Fermi level, and states are counted down to −12 eV, or −17 for In 5s and In 5p. A shell may have gaps between its marks, so its centre is a mean and needn't be a level. Weight in a distant band can pull a mark far out, and the centre too.", "Densities of states are of both spins, and are converged to about 5%, except beside narrow peaks and in dips. Those at the Fermi level are averaged over about 0.1 eV, so beside a steep edge they take in its tail.", "The rest of the states lies in shells that aren't named, such as most elements' outer s, or in no orbital, as between the atoms. Most metals' empty p shells aren't projected on, so their neighbours' counts and shares take in part of that weight.", "The empty d shells of Sr and Ca are projected on for the shares, and not for the counts.", "The d shells of Sr and Ca are wide enough to take in part of the neighbours' states, so their weight at the Fermi level can be too high.", "These states are calculated without spin–orbit coupling, which would split In 5p."], "values": {"filled_shells": {"Ag 4d": {"electrons_per_atom": 9.8, "centre_eV": -5.11, "lower_mark_eV": -5.7, "upper_mark_eV": -4.5}, "In 5s": {"electrons_per_atom": 1.5, "centre_eV": -5.72, "lower_mark_eV": -7.4, "upper_mark_eV": -1.7}, "In 5p": {"electrons_per_atom": 3.0, "centre_eV": -2.12, "lower_mark_eV": -5.5, "upper_mark_eV": -0.3}}, "states_at_the_fermi_level_per_eV_per_atom": 0.41, "mean_states_per_eV_per_atom_in_ranges_from_the_fermi_level": {"−1.5 to 0 eV": 0.4, "−0.3 to 0 eV": 0.41, "0 to 0.3 eV": 0.38, "0 to 1.5 eV": 0.39}, "shares_at_the_fermi_level_percent": {"In 5p": 47, "Sr 4d": 15, "Ca 3d": 12, "Ag 4d": 6, "In 5s": 3, "the rest": 18}, "states_at_the_fermi_level_per_eV_per_atom_of_its_element": {"Sr 4d": 0.48, "Ca 3d": 0.38, "Ag 4d": 0.051, "In 5s": 0.042, "In 5p": 0.76}}, "structure": {"cell": {"a": 4.826, "c": 28.727}, "sites": [["Sr", "3a", 0, 0, 0], ["Ca", "3b", 0, 0, 0.5], ["Ag", "6c", 0, 0, 0.1117], ["Ag", "6c", 0, 0, 0.3979], ["In", "6c", 0, 0, 0.2443]], "relaxed_in": "r²SCAN", "starting_structure": "a calculated one from the Alexandria database"}, "ground_state": {"method": "r²SCAN", "program": "our DFT code", "energy_above_hull_meV_per_atom": 63, "magnetic_order": "none"}, "notes_on_the_results": {"notes": ["Within 1.5 eV of the Fermi level the density of states, per eV and atom and averaged over about 0.1 eV, is highest (0.53) at +1.30 eV. Within 1.5 eV of the Fermi level it is lowest (0.29) at +0.80 eV."]}, "run_times": {"this_property": ["Our DFT code, r²SCAN single point with density of states, 2 runs (8 atoms, 9×9×9 k-mesh, 16×16×16 k-mesh for the density of states): 20 to 48 s each on 16 vCPUs (AMD EPYC).", "Of these, the runs added for the analysis of the shells (methods run: r²SCAN) used 5.3 vCPU-minutes.", "Of these, the runs added for the analysis of the Fermi level (methods run: r²SCAN) used 13 vCPU-minutes.", "A calculation may also rest on runs that weren't added for it."]}}